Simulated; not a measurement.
{"formula": "C15H12N4OS", "space_group": "P-1", "property": "refractive index and optical absorption", "method": {"name": "r²SCAN+rVV10 by independent particles, moved to HSE06's gap, without excitons, local fields, phonons or spin–orbit coupling", "program": "dft", "known_error": "In our tests on three crystals of molecules or rare-gas atoms the refractive index was 6 to 9% too high, partly because their relaxed cells are denser than the measured ones."}, "notes": ["Local fields, which are strong in a molecule or a molecular ion, would lower the index most along its bonds, and can halve the birefringence, though they hardly changed a carbonate's.", "The onsets rest on HSE06's gap, which is too narrow in such crystals, and leave out excitons, which lower a real edge and so take back much of that error, or reverse it. In our two tests, that gap lay 0.3 and 0.4 eV above the measured edge of absorption.", "The remaining notes are on the crystal's structure and ground state.", "In a crystal of molecules, the gap in r²SCAN+rVV10 was typically 35 to 45% narrower than by G₀W₀ in our tests."], "structure": {"cell": {"a": 7.039, "b": 7.278, "c": 13.865, "alpha": 75.19, "beta": 78.63, "gamma": 64.75}, "sites": [["C", "2i", 0.1666, 0.2651, 0.177], ["C", "2i", 0.2016, 0.0125, 0.342], ["C", "2i", 0.2203, 0.8991, 0.439], ["C", "2i", 0.2407, 0.0077, 0.0754], ["C", "2i", 0.2431, 0.9184, 0.2593], ["C", "2i", 0.2473, 0.2224, 0.6021], ["C", "2i", 0.2476, 0.1215, 0.809], ["C", "2i", 0.2507, 0.0512, 0.9123], ["C", "2i", 0.2816, 0.6863, 0.454], ["C", "2i", 0.2815, 0.9741, 0.7531], ["C", "2i", 0.2855, 0.8453, 0.9596], ["C", "2i", 0.3094, 0.7043, 0.2747], ["C", "2i", 0.3157, 0.7677, 0.7991], ["C", "2i", 0.3197, 0.7008, 0.9017], ["C", "2i", 0.3291, 0.5908, 0.3723], ["H", "2i", 0.085, 0.325, 0.6222], ["H", "2i", 0.126, 0.5491, 0.1223], ["H", "2i", 0.1898, 0.9731, 0.5021], ["H", "2i", 0.1855, 0.3032, 0.9894], ["H", "2i", 0.2233, 0.2803, 0.775], ["H", "2i", 0.2717, 0.2231, 0.5219], ["H", "2i", 0.2977, 0.596, 0.5295], ["H", "2i", 0.3387, 0.6624, 0.7509], ["H", "2i", 0.3454, 0.6302, 0.2113], ["H", "2i", 0.3501, 0.5409, 0.9364], ["H", "2i", 0.3578, 0.2748, 0.6202], ["H", "2i", 0.3838, 0.4239, 0.3837], ["O", "2i", 0.2874, 0.0146, 0.6511], ["N", "2i", 0.1476, 0.4152, 0.1029], ["N", "2i", 0.2169, 0.0613, 0.168], ["N", "2i", 0.2242, 0.1513, 0.9886], ["N", "2i", 0.2779, 0.8223, 0.0623], ["S", "2i", 0.1323, 0.2776, 0.3052]], "relaxed_in": "r²SCAN+rVV10", "starting_structure": "a measured one from the Crystallography Open Database"}, "values": {"refractive_index_at_long_wavelengths": 1.92, "electronic_permittivity": 3.69, "refractive_index_at_589_nm": 2.0, "refractive_index_at_589_nm_by_polarisation": {"at 13° from a": 1.57, "at 15° from b": 2.12, "nearly perpendicular to the ab plane": 2.24}, "birefringence_at_long_wavelengths": 0.58, "birefringence_at_589_nm": 0.679, "abbe_number": 15, "onset_of_direct_absorption_at_1_per_μm_eV": 3.63, "onset_above_band_gap_eV": 0.07, "onset_of_direct_absorption_at_10_per_μm_eV": 3.95, "direct_absorption_at_589_nm_per_μm": 0, "efficiency_of_an_ideal_solar_cell_0.5_μm_thick_by_direct_absorption_percent": 0.8}, "ground_state": {"method": "r²SCAN+rVV10", "program": "dft", "energy_above_hull_meV_per_atom": 222, "magnetic_order": "none"}, "notes_on_the_results": {"notes": ["Every transition is moved up by 0.71 eV, which makes the least direct gap 3.58 eV, as in HSE06. The band gap in HSE06 is 3.56 eV, and without phonons nothing is absorbed between the two.", "The transition across r²SCAN+rVV10's least direct gap, at Γ, is forbidden or nearly so: its Kane energy 2|p|²/m is under 0.01 eV. The first transition at that point whose mean Kane energy is 1 eV or more lies 0.67 eV higher.", "Some polarisation reaches 1 per μm at 3.60 eV, and at 4.09 eV all of them do, a spread of 0.49 eV. The first polarisation lies at 52° from c and the last nearly perpendicular to the bc plane, 80° apart.", "Up to 11 eV, the mean ε₂, smoothed by 0.1 eV, has 5 peaks, of which the lowest in energy and the most prominent are 5.0 at 4.2 eV, 3.9 at 4.9 eV, 4.1 at 5.5 eV and 3.1 at 6.4 eV.", "The remaining notes are on the crystal's structure and ground state.", "Its volume ends 6% smaller than in the measured structure from which it began. The calculation leaves out thermal and zero-point expansion."]}, "run_times": {"this_property": ["HSE06 single point with band energies (66 atoms, 18 k-points, bands at 6 k-points): 98 s on 32 vCPUs (Intel Xeon).", "r²SCAN+rVV10 single point with independent-particle optics (66 atoms, 32 k-points, 16-point k-mesh for the optics, 258 bands, k·p interpolation between the k-points): 2.0 min on 16 vCPUs (Intel Xeon).", "r²SCAN+rVV10 single point with independent-particle optics (66 atoms, 32 k-points, 1 k-point for the optics, 91 empty bands): 81 s on 16 vCPUs (Intel Xeon).", "Together these used 1.8 vCPU-hours."]}}